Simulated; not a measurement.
{"series": "Loss of Cl from ZrClₙ(OH)₄₋ₙ as a radical, in the gas", "what_changes": "the number of Cl ligands, n", "about": "These values are gathered from the members' own records, and the series may have further members that aren't given here. A pair of members is compared in the methods that have both. The methods disagree on it if two put it in opposite orders, each by more than any stated margin, and it's otherwise too close to tell if one is within that margin. Signs are counted likewise. A percentage is null where the mean size is within the margin. Agreement between methods doesn't show that they're right.", "quantities": [{"quantity": "the reaction's enthalpy at 298 K, in kJ/mol", "methods_and_checks": ["Single points, in Gaussian bases, on PBE0-D3(BJ) structures, with shared vibrational and spin–orbit terms. CCSD(T) is in a triple-zeta basis, with MP2's correction to quadruple zeta. A member may never have been made. The check that follows covers only the members that are marked as within it. On 30 measured transition metals' bond enthalpies (nearly all to F, Cl or methyl, and none of them to Zr or Hf), ωB97M-V is off by a mean of 18 kJ/mol (4.8%), and passes the marks that were set beforehand."], "members": [{"member": "ZrCl(OH)3", "ωB97M-V": 499.0, "PBE0-D3(BJ)": 493.1, "r²SCAN-D4": 498.6, "ωB97M(2)": 493.6, "CCSD(T)": 489.9}, {"member": "ZrCl2(OH)2", "ωB97M-V": 490.6, "PBE0-D3(BJ)": 486.4, "r²SCAN-D4": 492.4, "ωB97M(2)": 486.9, "CCSD(T)": 483.5}, {"member": "ZrCl4", "ωB97M-V": 473.1, "PBE0-D3(BJ)": 473.3, "r²SCAN-D4": 481.3, "ωB97M(2)": 473.0, "CCSD(T)": 469.7}], "agreement": {"margin": 4.0, "all methods": {"on_each_member's_sign": {"agree": 3, "disagree": 0}, "on_each_pair's_order": {"agree": 3, "disagree": 0}}, "PBE0-D3(BJ) against ωB97M-V": {"on_each_member's_sign": {"agree": 3, "disagree": 0}, "on_each_pair's_order": {"agree": 3, "disagree": 0}, "mean_difference": -3.3, "mean_absolute_difference_as_percent_of_the_mean_size": 0.7, "mean_absolute_difference_in_changes_between_members_as_percent_of_their_mean_size": 23.6}, "r²SCAN-D4 against ωB97M-V": {"on_each_member's_sign": {"agree": 3, "disagree": 0}, "on_each_pair's_order": {"agree": 3, "disagree": 0}, "mean_difference": 3.2, "mean_absolute_difference_as_percent_of_the_mean_size": 0.7, "mean_absolute_difference_in_changes_between_members_as_percent_of_their_mean_size": 33.2}, "ωB97M(2) against ωB97M-V": {"on_each_member's_sign": {"agree": 3, "disagree": 0}, "on_each_pair's_order": {"agree": 3, "disagree": 0}, "mean_difference": -3.07, "mean_absolute_difference_as_percent_of_the_mean_size": 0.6, "mean_absolute_difference_in_changes_between_members_as_percent_of_their_mean_size": 20.5}, "CCSD(T) against ωB97M-V": {"on_each_member's_sign": {"agree": 3, "disagree": 0}, "on_each_pair's_order": {"agree": 3, "disagree": 0}, "mean_difference": -6.53, "mean_absolute_difference_as_percent_of_the_mean_size": 1.3, "mean_absolute_difference_in_changes_between_members_as_percent_of_their_mean_size": 22.0}}}, {"quantity": "the length of the bond that breaks, in Å", "methods_and_checks": ["Relaxed in PBE0-D3(BJ), in the DFT code. On 33 measured gas-phase bond lengths, PBE0-D3(BJ) is off by a mean of 0.009 Å (0.5%), and passes the marks that were set beforehand."], "members": [{"member": "ZrCl(OH)3", "PBE0-D3(BJ)": 2.382}, {"member": "ZrCl2(OH)2", "PBE0-D3(BJ)": 2.359}, {"member": "ZrCl4", "PBE0-D3(BJ)": 2.316}]}]}